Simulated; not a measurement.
{"formula": "Na4NpTa3N8", "space_group": "R-3m", "property": "plasma frequency and Fermi velocity", "method": {"name": "r²SCAN", "program": "The DFT code and BoltzTraP2 26.3.1", "known_error": "In our tests on 28 metals, its plasma frequencies missed the measured ones by 13% in the median and were mostly too high, most of all in the magnets Fe and FeSn, at 1.7 and 2.6 times the measured."}, "notes": ["BoltzTraP2 interpolated the bands from 757 irreducible k-points. The sums over the Fermi surface are at 300 K, without spin–orbit coupling. The plasma frequency is Drude's, unscreened. All electrons are taken to have one mean free path λ, which isn't calculated. Correlations that make electrons heavier are left out.", "In reality an actinide's 5f bands are much changed by spin–orbit coupling and by correlation, which are left out, so these figures are only a rough guide wherever those bands reach the Fermi level.", "These are the figures of the magnetic order that is given, and can change much with that order.", "The remaining notes are on the crystal's structure and ground state.", "A partly filled 5f shell has several states in r²SCAN, and a calculation can end in one that is up to 0.1 eV per atom above the lowest, with another gap and another ranking of the magnetic orders. In our tests, r²SCAN's volumes for metals with moments on uranium, plutonium or americium ran from 6% too small to 15% too large.", "The ground state's moments on neptunium are the spins alone, without the orbital moments that spin–orbit coupling brings. The real moments on neptunium, and their order, may be quite different, and in many such metals they vanish.", "r²SCAN can give a metal moments that are too large, or that the real one lacks, and can choose the wrong order."], "caution": "The crystal's structure or ground state is in some doubt; see the notes after the results.", "values": {"plasma_frequency_eV": 1.66, "rms_fermi_velocity_1e5_m_per_s": 2.68, "resistivity_times_mean_free_path_1e-16_ohm_m2": 53.1, "lowest_plasma_frequency_eV": 0.26, "highest_plasma_frequency_eV": 2.02, "resistivity_times_mean_free_path_along_best_axis_1e-16_ohm_m2": 35.9, "resistivity_times_mean_free_path_along_worst_axis_1e-16_ohm_m2": null, "spin_polarisation_of_current_percent": 100}, "structure": {"cell": {"a": 6.401, "c": 16.92}, "sites": [["Na", "3a", 0, 0, 0], ["Na", "9e", 0.5, 0, 0], ["Np", "3b", 0, 0, 0.5], ["Ta", "9d", 0.5, 0, 0.5], ["N", "6c", 0, 0, 0.2311], ["N", "18h", 0.1611, 0.8389, 0.1029]], "relaxed_in": "r²SCAN", "starting_structure": "a calculated one from the Alexandria database"}, "ground_state": {"method": "r²SCAN", "program": "dft", "energy_above_hull_meV_per_atom": 27, "magnetic_order": "ferromagnetic", "kind_of_order_is_decided_in_this_method": false}, "notes_on_the_results": {"notes": ["The plasma frequency is 2.02 eV in the ab plane and 0.26 along c, with a root mean square of 1.66.", "The resistivity times λ is 35.9 × 10⁻¹⁶ Ω m² in the ab plane and 1200 along c, with a harmonic mean of 53.1. A product of over 999 isn't given as a value, since it is only rough, and the k-mesh's noise can make it far too low.", "The mean plasma frequency is 1.66 eV for the majority spin and 0.00 eV for the minority spin, which add in squares. In these sums the two spins have 0.18 and 0.00 states per eV and atom. With one relaxation time, the current's spin polarisation is 100%, in favour of the majority spin.", "The remaining notes are on the crystal's structure and ground state.", "The magnetic order is undecided, since the lowest states are too close to rank with confidence.", "The ground state's Fermi level lies about 0.4 eV above a gap of about 0.8 eV, with 1 electron between them for every 16 atoms. DFT can miss strong correlation in the 5f bands of neptunium, so the real states at the Fermi level may be quite different."]}, "run_times": {"this_property": ["r²SCAN single point with band energies, 5 runs (16 atoms, 1,188 k-points, spin-polarised): from 3.3 min (bands at 114 k-points) to 4.6 min (bands at 320 k-points) on 16 vCPUs (Intel Xeon), summing to 19 min.", "BoltzTraP2, band interpolation and Boltzmann transport, 3 runs (16 atoms, 3 bands): from 2 s (114 irreducible k-points) to 3 s (757 irreducible k-points) on 4 vCPUs (AMD EPYC), summing to 7 s.", "Together these used 5.2 vCPU-hours."]}}